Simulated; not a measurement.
{"series": "Wet etching of In(OH)₂(H₂O)–AsH₂, with 3 further water molecules", "what_changes": "the etchant", "about": "These values are gathered from the members' own records, and the series may have further members that aren't given here. A pair of members is compared in the methods that have both. The methods disagree on it if two put it in opposite orders, each by more than any stated margin, and it's otherwise too close to tell if one is within that margin. Signs are counted likewise. A percentage is null where the mean size is within the margin. Agreement between methods doesn't show that they're right.", "quantities": [{"quantity": "the free-energy barrier at 25 °C, in kJ/mol, as the largest rise from the separate reactants, their complex or an intermediate", "methods_and_checks": ["Each cluster is a free molecule, whose name gives the bond that breaks after a dash, or as atoms 1 and 2 of its SMILES, and one step's rate isn't a film's etch rate. The functionals' values are def2-TZVPD single points by PySCF 2.15.1, in SMD water unless another continuum is named, on B3LYP-D4's structures, which a learned potential proposed, and with B3LYP-D4's vibrations. Any CCSD(T) is Psi4 1.11's DLPNO, with MP2's correction to the basis limit and ωB97M-V's solvation. The separate reactants are the cluster alone, and the etchant with its waters, each at 1 mol/L but for water, which is pure. Every method's barrier is along the path whose top is the lowest found by ωB97M-V, though it may start from a minimum beside that path, and every method's highest free energy is on that same path, which needn't be the lowest by the other methods. These calculations missed their check against measurements. ωB97M-V's barriers are 13 kJ/mol (17%) off on average for molecules in water, and order 49 of 53 clearly different pairs rightly, but its differences are about as far off as the measured ones are large. Against films' etch rates it's 27 kJ/mol (30%) off for Si, Ge and their compounds, and 44 (54%) too low for metals' oxides. It orders only 24 of 35 clear pairs of films rightly, and wrongly makes nitride faster than silica in dilute HF, and Ge slower than Si in H₂O₂.", "A metal starts with at most four neighbours here, fewer than it has in many solids, and so may react far more easily than its film. Its levels include its uptake of water, which is taken to be fast, so they aren't like for like with a nonmetal's. It can take up only the case's own few waters, which it shares with any second metal, so it may still have too few.", {"for": ["OH⁻", "H₃O⁺ (hydrolysis)", "water, helped by NH₃"], "about": "Water's own path also runs in such a bath, so a barrier above water's doesn't mean that this etchant slows the step."}, {"for": ["H₂SO₄", "HCl", "HBr", "H₂O₂ with H₃O⁺, as an oxidant"], "about": "The etchant's parts start together, and the cost of bringing them together from a dilute bath is left out."}, {"for": ["H₂O₂, as an oxidant", "HO₂⁻, as an oxidant", "H₂O₂ with H₃O⁺, as an oxidant"], "about": "In our oxidations by peroxides, ωB97M-V is on average 14 kJ/mol (about 12% of the barrier) above CCSD(T) at 100 highest saddles whose O–O is over 1.7 Å, by up to 49, but on average level with it at 292 shorter ones. So a barrier with a long O–O is probably too high, and its choice between two mechanisms with unlike O–O lengths is unreliable."}, {"for": ["H₂O₂, as an oxidant", "HO₂⁻, as an oxidant", "H₂O₂ with H₃O⁺, as an oxidant", "Cl₂, as an oxidant", "Br₂, as an oxidant"], "about": "The products' complex is the lowest oxidised form that was found, which may lie further steps beyond the last saddle."}], "members": [{"member": "water", "note": "Hydrolysis.", "ωB97M-V": 105.3, "PBE0-D3(BJ)": 89.4, "r²SCAN-D4": 93.2, "LC-ωPBE-D3(BJ)": 85.7, "CCSD(T)": 108.1, "ωB97M-V in C-PCM": 126.1}, {"member": "OH⁻", "note": "Hydrolysis.", "ωB97M-V": 110.5, "PBE0-D3(BJ)": 115.8, "r²SCAN-D4": 99.4, "LC-ωPBE-D3(BJ)": 107.7, "CCSD(T)": 113.6, "ωB97M-V in C-PCM": 110.3}, {"member": "H₃O⁺ (hydrolysis)", "note": "Hydrolysis.", "ωB97M-V": 100.6, "PBE0-D3(BJ)": 88.7, "r²SCAN-D4": 87.1, "LC-ωPBE-D3(BJ)": 79.9, "CCSD(T)": 106.5, "ωB97M-V in C-PCM": 110.4}, {"member": "HF", "note": "Binding first.", "ωB97M-V": 97.7, "PBE0-D3(BJ)": 95.6, "r²SCAN-D4": 87.4, "LC-ωPBE-D3(BJ)": 81.4, "CCSD(T)": 106.0, "ωB97M-V in C-PCM": 103.7}, {"member": "HF₂⁻", "note": "Binding first. Its record lists a doubt.", "ωB97M-V": 98.1, "PBE0-D3(BJ)": 97.9, "r²SCAN-D4": 90.0, "LC-ωPBE-D3(BJ)": 79.2, "ωB97M-V in C-PCM": 115.9}, {"member": "H₂SO₄", "note": "Binding first. Its zero leaves out the coming together of HSO₄⁻ and H₃O⁺ from a dilute bath, whose free energy is +21 kJ/mol by ωB97M-V at 1 mol/L, from three waters round each. Its record lists a doubt.", "ωB97M-V": 94.6, "PBE0-D3(BJ)": 88.4, "r²SCAN-D4": 82.4, "LC-ωPBE-D3(BJ)": 75.9, "ωB97M-V in C-PCM": 108.1}, {"member": "HCl", "note": "Binding first. Its zero leaves out the coming together of Cl⁻ and H₃O⁺ from a dilute bath, whose free energy is +22 kJ/mol by ωB97M-V at 1 mol/L, from three waters round each.", "ωB97M-V": 102.3, "PBE0-D3(BJ)": 93.2, "r²SCAN-D4": 89.6, "LC-ωPBE-D3(BJ)": 86.3, "CCSD(T)": 108.0, "ωB97M-V in C-PCM": 118.5}, {"member": "HBr", "note": "Binding first. Its zero leaves out the coming together of Br⁻ and H₃O⁺ from a dilute bath, whose free energy is +25 kJ/mol by ωB97M-V at 1 mol/L, from three waters round each.", "ωB97M-V": 102.7, "PBE0-D3(BJ)": 93.8, "r²SCAN-D4": 90.3, "LC-ωPBE-D3(BJ)": 86.9, "CCSD(T)": 108.5, "ωB97M-V in C-PCM": 117.8}, {"member": "water, helped by NH₃", "note": "Binding first.", "ωB97M-V": 110.9, "PBE0-D3(BJ)": 106.5, "r²SCAN-D4": 95.0, "LC-ωPBE-D3(BJ)": 94.0, "ωB97M-V in C-PCM": 124.1}, {"member": "acetic acid", "note": "Binding first.", "ωB97M-V": 104.1, "PBE0-D3(BJ)": 93.8, "r²SCAN-D4": 93.1, "LC-ωPBE-D3(BJ)": 85.0, "ωB97M-V in C-PCM": 121.2}, {"member": "H₂O₂, as an oxidant", "note": "Oxidation in several steps.", "ωB97M-V": 116.3, "PBE0-D3(BJ)": 105.2, "r²SCAN-D4": 70.4, "LC-ωPBE-D3(BJ)": 135.7, "CCSD(T)": 91.4, "ωB97M-V in C-PCM": 124.3}, {"member": "HO₂⁻, as an oxidant", "note": "Oxidation in several steps.", "ωB97M-V": 115.3, "PBE0-D3(BJ)": 93.8, "r²SCAN-D4": 65.5, "LC-ωPBE-D3(BJ)": 130.6, "ωB97M-V in C-PCM": 119.6}, {"member": "H₂O₂ with H₃O⁺, as an oxidant", "note": "Oxidation in several steps. Its zero leaves out the coming together of H₂O₂ and H₃O⁺ from a dilute bath, whose free energy is +17 kJ/mol by ωB97M-V at 1 mol/L, from three waters round each. Its record lists a doubt.", "ωB97M-V": 109.8, "PBE0-D3(BJ)": 90.6, "r²SCAN-D4": 57.5, "LC-ωPBE-D3(BJ)": 123.1, "ωB97M-V in C-PCM": 113.0}, {"member": "Cl₂, as an oxidant", "note": "Oxidation in several steps. Its record lists a doubt.", "PBE0-D3(BJ)": 5.6, "r²SCAN-D4": 1.9, "LC-ωPBE-D3(BJ)": 7.6, "ωB97M-V in C-PCM": 7.8}, {"member": "Br₂, as an oxidant", "note": "Oxidation in several steps. Its record lists a doubt.", "ωB97M-V": 4.7, "PBE0-D3(BJ)": 4.2, "r²SCAN-D4": 1.9, "LC-ωPBE-D3(BJ)": 2.3, "ωB97M-V in C-PCM": 1.2}]}, {"quantity": "the path's highest free energy above the separate reactants at 25 °C, in kJ/mol", "methods_and_checks": ["Each cluster is a free molecule, whose name gives the bond that breaks after a dash, or as atoms 1 and 2 of its SMILES, and one step's rate isn't a film's etch rate. The functionals' values are def2-TZVPD single points by PySCF 2.15.1, in SMD water unless another continuum is named, on B3LYP-D4's structures, which a learned potential proposed, and with B3LYP-D4's vibrations. Any CCSD(T) is Psi4 1.11's DLPNO, with MP2's correction to the basis limit and ωB97M-V's solvation. The separate reactants are the cluster alone, and the etchant with its waters, each at 1 mol/L but for water, which is pure. Every method's barrier is along the path whose top is the lowest found by ωB97M-V, though it may start from a minimum beside that path, and every method's highest free energy is on that same path, which needn't be the lowest by the other methods. These calculations missed their check against measurements. ωB97M-V's barriers are 13 kJ/mol (17%) off on average for molecules in water, and order 49 of 53 clearly different pairs rightly, but its differences are about as far off as the measured ones are large. Against films' etch rates it's 27 kJ/mol (30%) off for Si, Ge and their compounds, and 44 (54%) too low for metals' oxides. It orders only 24 of 35 clear pairs of films rightly, and wrongly makes nitride faster than silica in dilute HF, and Ge slower than Si in H₂O₂.", "A metal starts with at most four neighbours here, fewer than it has in many solids, and so may react far more easily than its film. Its levels include its uptake of water, which is taken to be fast, so they aren't like for like with a nonmetal's. It can take up only the case's own few waters, which it shares with any second metal, so it may still have too few.", {"for": ["OH⁻", "H₃O⁺ (hydrolysis)", "water, helped by NH₃"], "about": "Water's own path also runs in such a bath, so a barrier above water's doesn't mean that this etchant slows the step."}, {"for": ["H₂SO₄", "HCl", "HBr", "H₂O₂ with H₃O⁺, as an oxidant"], "about": "The etchant's parts start together, and the cost of bringing them together from a dilute bath is left out."}, {"for": ["H₂O₂, as an oxidant", "HO₂⁻, as an oxidant", "H₂O₂ with H₃O⁺, as an oxidant"], "about": "In our oxidations by peroxides, ωB97M-V is on average 14 kJ/mol (about 12% of the barrier) above CCSD(T) at 100 highest saddles whose O–O is over 1.7 Å, by up to 49, but on average level with it at 292 shorter ones. So a barrier with a long O–O is probably too high, and its choice between two mechanisms with unlike O–O lengths is unreliable."}, {"for": ["H₂O₂, as an oxidant", "HO₂⁻, as an oxidant", "H₂O₂ with H₃O⁺, as an oxidant", "Cl₂, as an oxidant", "Br₂, as an oxidant"], "about": "The products' complex is the lowest oxidised form that was found, which may lie further steps beyond the last saddle."}], "members": [{"member": "water", "ωB97M-V": 97.8, "PBE0-D3(BJ)": 79.6, "r²SCAN-D4": 75.3, "LC-ωPBE-D3(BJ)": 79.5, "CCSD(T)": 107.7, "ωB97M-V in C-PCM": 102.6}, {"member": "OH⁻", "ωB97M-V": 74.5, "PBE0-D3(BJ)": 77.6, "r²SCAN-D4": 57.1, "LC-ωPBE-D3(BJ)": 75.0, "CCSD(T)": 76.7, "ωB97M-V in C-PCM": 50.0}, {"member": "H₃O⁺ (hydrolysis)", "ωB97M-V": 60.1, "PBE0-D3(BJ)": 50.5, "r²SCAN-D4": 43.1, "LC-ωPBE-D3(BJ)": 48.3, "CCSD(T)": 72.3, "ωB97M-V in C-PCM": 58.0}, {"member": "HF", "ωB97M-V": 64.1, "PBE0-D3(BJ)": 57.3, "r²SCAN-D4": 46.2, "LC-ωPBE-D3(BJ)": 49.9, "CCSD(T)": 77.0, "ωB97M-V in C-PCM": 64.3}, {"member": "HF₂⁻", "ωB97M-V": 70.6, "PBE0-D3(BJ)": 67.5, "r²SCAN-D4": 51.8, "LC-ωPBE-D3(BJ)": 59.2, "ωB97M-V in C-PCM": 69.6}, {"member": "H₂SO₄", "ωB97M-V": -4.6, "PBE0-D3(BJ)": -6.8, "r²SCAN-D4": -15.0, "LC-ωPBE-D3(BJ)": -18.8, "ωB97M-V in C-PCM": -6.6}, {"member": "HCl", "ωB97M-V": 26.5, "PBE0-D3(BJ)": 12.5, "r²SCAN-D4": 14.5, "LC-ωPBE-D3(BJ)": 10.3, "CCSD(T)": 29.8, "ωB97M-V in C-PCM": 25.4}, {"member": "HBr", "ωB97M-V": 28.3, "PBE0-D3(BJ)": 12.3, "r²SCAN-D4": 14.4, "LC-ωPBE-D3(BJ)": 11.2, "CCSD(T)": 31.2, "ωB97M-V in C-PCM": 26.6}, {"member": "water, helped by NH₃", "ωB97M-V": 89.8, "PBE0-D3(BJ)": 75.9, "r²SCAN-D4": 65.0, "LC-ωPBE-D3(BJ)": 70.0, "ωB97M-V in C-PCM": 90.8}, {"member": "acetic acid", "ωB97M-V": 62.2, "PBE0-D3(BJ)": 47.4, "r²SCAN-D4": 42.0, "LC-ωPBE-D3(BJ)": 43.6, "ωB97M-V in C-PCM": 65.4}, {"member": "H₂O₂, as an oxidant", "ωB97M-V": 107.7, "PBE0-D3(BJ)": 84.9, "r²SCAN-D4": 47.1, "LC-ωPBE-D3(BJ)": 125.0, "CCSD(T)": 89.4, "ωB97M-V in C-PCM": 101.9}, {"member": "HO₂⁻, as an oxidant", "ωB97M-V": 91.9, "PBE0-D3(BJ)": 64.4, "r²SCAN-D4": 33.6, "LC-ωPBE-D3(BJ)": 108.0, "ωB97M-V in C-PCM": 73.1}, {"member": "H₂O₂ with H₃O⁺, as an oxidant", "ωB97M-V": 55.4, "PBE0-D3(BJ)": 36.8, "r²SCAN-D4": -6.1, "LC-ωPBE-D3(BJ)": 76.0, "ωB97M-V in C-PCM": 38.5}, {"member": "Cl₂, as an oxidant", "ωB97M-V": 3.6, "PBE0-D3(BJ)": -3.2, "r²SCAN-D4": 0.5, "LC-ωPBE-D3(BJ)": -0.4, "ωB97M-V in C-PCM": -8.1}, {"member": "Br₂, as an oxidant", "ωB97M-V": 4.7, "PBE0-D3(BJ)": 4.2, "r²SCAN-D4": 1.9, "LC-ωPBE-D3(BJ)": 2.3, "ωB97M-V in C-PCM": -11.2}], "agreement": {"margin": 4.0, "all methods": {"on_each_member's_sign": {"agree": 12, "disagree": 2, "too_close_to_tell": 1}, "on_each_pair's_order": {"agree": 67, "disagree": 27, "too_close_to_tell": 11}}, "PBE0-D3(BJ) against ωB97M-V": {"on_each_member's_sign": {"agree": 14, "disagree": 0, "too_close_to_tell": 1}, "on_each_pair's_order": {"agree": 92, "disagree": 1, "too_close_to_tell": 12}, "mean_difference": -11.4, "mean_absolute_difference_as_percent_of_the_mean_size": 21.1, "mean_absolute_difference_in_changes_between_members_as_percent_of_their_mean_size": 24.3}, "r²SCAN-D4 against ωB97M-V": {"on_each_member's_sign": {"agree": 12, "disagree": 1, "too_close_to_tell": 2}, "on_each_pair's_order": {"agree": 83, "disagree": 13, "too_close_to_tell": 9}, "mean_difference": -24.1, "mean_absolute_difference_as_percent_of_the_mean_size": 42.9, "mean_absolute_difference_in_changes_between_members_as_percent_of_their_mean_size": 48.8}, "LC-ωPBE-D3(BJ) against ωB97M-V": {"on_each_member's_sign": {"agree": 13, "disagree": 0, "too_close_to_tell": 2}, "on_each_pair's_order": {"agree": 89, "disagree": 7, "too_close_to_tell": 9}, "mean_difference": -6.23, "mean_absolute_difference_as_percent_of_the_mean_size": 24.1, "mean_absolute_difference_in_changes_between_members_as_percent_of_their_mean_size": 36.4}, "ωB97M-V in C-PCM against ωB97M-V": {"on_each_member's_sign": {"agree": 13, "disagree": 1, "too_close_to_tell": 1}, "on_each_pair's_order": {"agree": 91, "disagree": 4, "too_close_to_tell": 10}, "mean_difference": -6.15, "mean_absolute_difference_as_percent_of_the_mean_size": 13.2, "mean_absolute_difference_in_changes_between_members_as_percent_of_their_mean_size": 24.1}, "CCSD(T) against ωB97M-V": {"on_each_member's_sign": {"agree": 7, "disagree": 0}, "on_each_pair's_order": {"agree": 17, "disagree": 1, "too_close_to_tell": 3}, "mean_difference": 3.59, "mean_absolute_difference_as_percent_of_the_mean_size": 13.4, "mean_absolute_difference_in_changes_between_members_as_percent_of_their_mean_size": 30.4}}}, {"quantity": "the free energy of the whole reaction with the neutral reagent, between separate molecules with no explicit water at 25 °C, in kJ/mol", "methods_and_checks": ["Each cluster is a free molecule, whose name gives the bond that breaks after a dash, or as atoms 1 and 2 of its SMILES, and one step's rate isn't a film's etch rate. The functionals' values are def2-TZVPD single points by PySCF 2.15.1, in SMD water unless another continuum is named, on B3LYP-D4's structures, which a learned potential proposed, and with B3LYP-D4's vibrations. Any CCSD(T) is Psi4 1.11's DLPNO, with MP2's correction to the basis limit and ωB97M-V's solvation. The separate reactants are the cluster alone, and the etchant with its waters, each at 1 mol/L but for water, which is pure.", "Against eight measured equilibria, ωB97M-V's net reactions are 28 kJ/mol (109%) too favourable for the four in which HF replaces a borate's OH, and 6 (47%) off on average for the rest.", {"for": ["HF"], "about": "Against the NBS tables (Wagman et al., J. Phys. Chem. Ref. Data 11, Suppl. 2, 1982), ωB97M-V in SMD hydrates a lone HF 14 kJ/mol (43%) too weakly, and a water 4 kJ/mol (16%) too strongly, which by itself makes the side with HF too high."}], "members": [{"member": "water", "ωB97M-V": 39.3, "PBE0-D3(BJ)": 50.1, "r²SCAN-D4": 41.3, "LC-ωPBE-D3(BJ)": 35.0, "CCSD(T)": 39.5, "ωB97M-V in C-PCM": 41.1}, {"member": "HF", "ωB97M-V": -2.2, "PBE0-D3(BJ)": 9.6, "r²SCAN-D4": -1.9, "LC-ωPBE-D3(BJ)": -8.7, "CCSD(T)": 0.4, "ωB97M-V in C-PCM": 1.5}, {"member": "H₂SO₄", "note": "The form of O=S(=O)(O)[O][In]([OH])([OH])<-[OH2] that is used has O(S) and OH₂(In) in place of the named form's OH(In) and OH(S), since none was found that is clearly lower by ωB97M-V.", "ωB97M-V": -45.5, "PBE0-D3(BJ)": -38.0, "r²SCAN-D4": -42.7, "LC-ωPBE-D3(BJ)": -53.2, "CCSD(T)": -43.4, "ωB97M-V in C-PCM": -21.4}, {"member": "HCl", "ωB97M-V": -49.6, "PBE0-D3(BJ)": -43.0, "r²SCAN-D4": -47.9, "LC-ωPBE-D3(BJ)": -52.1, "CCSD(T)": -48.8, "ωB97M-V in C-PCM": -47.3}, {"member": "HBr", "ωB97M-V": -63.1, "PBE0-D3(BJ)": -58.4, "r²SCAN-D4": -61.9, "LC-ωPBE-D3(BJ)": -65.8, "CCSD(T)": -62.9, "ωB97M-V in C-PCM": -62.1}, {"member": "acetic acid", "ωB97M-V": 17.8, "PBE0-D3(BJ)": 24.4, "r²SCAN-D4": 15.8, "LC-ωPBE-D3(BJ)": 12.0, "CCSD(T)": 19.3, "ωB97M-V in C-PCM": 17.7}, {"member": "H₂O₂, as an oxidant", "note": "The form of [OH][In]([OH])(<-[OH2])[O][AsH2] that is used has OH(As)(In) and OH(In) in place of the named form's O(As)(In) and OH₂(In), since none was found that is clearly lower by ωB97M-V.", "ωB97M-V": -264.9, "PBE0-D3(BJ)": -246.2, "r²SCAN-D4": -252.5, "LC-ωPBE-D3(BJ)": -268.7, "CCSD(T)": -273.3, "ωB97M-V in C-PCM": -247.3}, {"member": "Cl₂, as an oxidant", "ωB97M-V": -260.8, "PBE0-D3(BJ)": -252.6, "r²SCAN-D4": -257.9, "LC-ωPBE-D3(BJ)": -265.0, "CCSD(T)": -259.7, "ωB97M-V in C-PCM": -249.9}, {"member": "Br₂, as an oxidant", "ωB97M-V": -207.6, "PBE0-D3(BJ)": -201.5, "r²SCAN-D4": -205.0, "LC-ωPBE-D3(BJ)": -211.1, "CCSD(T)": -204.7, "ωB97M-V in C-PCM": -198.2}], "agreement": {"margin": 4.0, "all methods": {"on_each_member's_sign": {"agree": 8, "disagree": 1}, "on_each_pair's_order": {"agree": 34, "disagree": 1, "too_close_to_tell": 1}}, "PBE0-D3(BJ) against ωB97M-V": {"on_each_member's_sign": {"agree": 8, "disagree": 0, "too_close_to_tell": 1}, "on_each_pair's_order": {"agree": 35, "disagree": 1}, "mean_difference": 9.0, "mean_absolute_difference_as_percent_of_the_mean_size": 8.5, "mean_absolute_difference_in_changes_between_members_as_percent_of_their_mean_size": 3.3}, "r²SCAN-D4 against ωB97M-V": {"on_each_member's_sign": {"agree": 8, "disagree": 0, "too_close_to_tell": 1}, "on_each_pair's_order": {"agree": 35, "disagree": 1}, "mean_difference": 2.66, "mean_absolute_difference_as_percent_of_the_mean_size": 2.9, "mean_absolute_difference_in_changes_between_members_as_percent_of_their_mean_size": 2.8}, "LC-ωPBE-D3(BJ) against ωB97M-V": {"on_each_member's_sign": {"agree": 8, "disagree": 0, "too_close_to_tell": 1}, "on_each_pair's_order": {"agree": 34, "disagree": 0, "too_close_to_tell": 2}, "mean_difference": -4.56, "mean_absolute_difference_as_percent_of_the_mean_size": 4.3, "mean_absolute_difference_in_changes_between_members_as_percent_of_their_mean_size": 1.5}, "CCSD(T) against ωB97M-V": {"on_each_member's_sign": {"agree": 8, "disagree": 0, "too_close_to_tell": 1}, "on_each_pair's_order": {"agree": 36, "disagree": 0}, "mean_difference": 0.333, "mean_absolute_difference_as_percent_of_the_mean_size": 2.1, "mean_absolute_difference_in_changes_between_members_as_percent_of_their_mean_size": 2.3}, "ωB97M-V in C-PCM against ωB97M-V": {"on_each_member's_sign": {"agree": 8, "disagree": 0, "too_close_to_tell": 1}, "on_each_pair's_order": {"agree": 35, "disagree": 0, "too_close_to_tell": 1}, "mean_difference": 7.86, "mean_absolute_difference_as_percent_of_the_mean_size": 7.5, "mean_absolute_difference_in_changes_between_members_as_percent_of_their_mean_size": 6.9}}}]}